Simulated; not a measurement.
{"material": "Ni₄B₃ on BeTe(001)", "family": "metallic compounds on III–V and II–VI semiconductors", "design": {"semiconductor": "BeTe", "face": "(001)", "contact": "Ni4B3"}, "name": "Ni₄B₃ on BeTe(001)", "semiconductor": "BeTe", "semiconductor_face": "(001)", "contact": "Ni4B3", "contact_structure": "relaxed from COD 1510942", "contact_space_group": "C2/c", "spin": "none, so any magnetic order is left out", "terminating_element": null, "segregated_element": null, "method": "Periodic cells of alternating semiconductor and contact, each with two interfaces and its own orientation of the contact, which takes the strain. The learned potential PET-MAD chose each cell's endings and arrangement. Our DFT code then relaxed all but the semiconductor's middle in r²SCAN (PAW, 480 eV). A barrier joins r²SCAN's Fermi level to the bulk's HSE06 band edges through the electrostatic potential in that middle, with spin–orbit coupling in the valence edge. It and the interface energy are means of the cell's two interfaces. The interface energy is against the bulk semiconductor and the strained contact, whose strain energy is the learned potential's, at the chemical potentials given, which are in the middle of any range that is left free, and against the pure element for any added atoms. That with no reservoir has each cell at the potentials that favour it least, of those that the two crystals allow. A relaxation has settled once its forces are under 0.12 eV/Å and the next step promises under 0.03 eV, or once they are under 0.35 eV/Å and two steps have gained under 0.03 eV.", "check_against_measurements": {"summary": "This method failed its comparison with measurements on such contacts. Against 47 published barriers of cleanly laid contacts on III–V crystals, nearly all pure metals and two on an antimony-covered face, it was 0.30 eV off (root mean square), and 0.19 eV too low on average. The difference between two contacts on one crystal was 0.22 eV off, which is worse than the 0.17 eV of predicting none, though the difference between two semiconductors under one metal did beat that. These compounds, the ordered alloys and interface energies are unchecked. So these values are this method's, and aren't known to be a real contact's.", "properties": {}}, "notes": ["with one cell, the barrier is that of the arrangement found, and another search could give a different one", "every interface is clean and at 0 K; the search lets the outer 3 to 4 Å of each crystal mix, which for a reactive metal can take up most or all of the contact, as that may be only 11 Å thick", "the search is short and can miss the lowest arrangement, and the barriers have no image lowering or band bending", "the k-mesh is shifted to leave out the zone's centre, so states at a band's very edge aren't sampled; a negative barrier means that the Fermi level lies in the band, and its size is rough", "VASP supplied the band edges' small steps from the k-mesh to the true extrema, and the spin–orbit shift", "the comparison with measurements above has no II–VI crystal; in a separate one, electron barriers on ZnS, ZnTe and CdTe were nearly 0.4 eV too low"], "electron_barrier_eV": 1.55, "hole_barrier_eV": 0.86, "hse06_band_gap_eV": 2.41, "interface_energy_J_per_m2": 1.46, "interface_energy_with_no_reservoir_J_per_m2": 1.85, "values_are": "means over the cells", "cells_without_a_result": 0, "barrier_standard_error_eV": 0.14, "barrier_standard_error_is": "from the 0.14 eV by which such a contact's cells usually scatter", "chemical_potentials_against_the_elements_eV": {"Be": -0.47, "Te": -0.47, "Ni": -0.24, "B": -0.33}, "cells": [{"contact_face": "(11-1)", "contact_strains_percent": [1.3, -2.6], "area_angstrom2": 64.1, "formula": "B44Be32Ni64Te28", "electron_barrier_eV": 1.55, "hole_barrier_eV": 0.86, "interface_energy_J_per_m2": 1.46, "rough_electron_barriers_at_the_semiconductors_upper_and_lower_faces_from_the_field_in_its_middle_eV": [1.65, 1.44], "k_mesh": [4, 4, 1], "largest_force_eV_per_angstrom": 0.038, "relaxation_settled": true, "thickest_mixed_layer_angstrom": 0.5, "contact_atoms": 108, "contact_atoms_over_3.6_angstrom_from_the_semiconductors": 62, "structure_from_the_learned_potential": {"lattice_angstrom": [[8.005, 0.0, 0.0], [0.0, 8.005, 0.0], [-3.034, -2.842, 34.974]], "species": ["Ni", "Ni", "Ni", "Ni", "Ni", "Ni", "B", "B", "B", "B", "B", "B", "Ni", "Ni", "Ni", "Ni", "B", "B", "B", "B", "Be", "Ni", "Ni", "Ni", "Ni", "Ni", "Ni", "Be", "Be", "Be", "Te", "Te", "Te", "Te", "Be", "Be", "Be", "Be", "Te", "Te", "Te", "Te", "Be", "Be", "Be", "Be", "Te", "Te", "Te", "Te", "Be", "Be", "Be", "Be", "Te", "Te", "Te", "Te", "Be", "Be", "Be", "Be", "Te", "Te", "Te", "Te", "Be", "Be", "Be", "Be", "Te", "Te", "Te", "Te", "Be", "Be", "Be", "Be", "Te", "Te", "Te", "Te", "Be", "Be", "Be", "Ni", "Ni", "Ni", "Ni", "Ni", "Ni", "Be", "B", "B", "B", "B", "Ni", "Ni", "Ni", "Ni", "B", "B", "B", "B", "B", "B", "Ni", "Ni", "Ni", "Ni", "Ni", "Ni", "Ni", "Ni", "Ni", "Ni", "Ni", "Ni", "B", "B", "B", "B", "B", "B", "Ni", "Ni", "Ni", "Ni", "B", "B", "B", "B", "B", "B", "Ni", "Ni", "Ni", "Ni", "Ni", "Ni", "Ni", "Ni", "Ni", "Ni", "Ni", "Ni", "B", "B", "B", "B", "B", "B", "Ni", "Ni", "Ni", "Ni", "B", "B", "B", "B", "B", "B", "Ni", "Ni", "Ni", "Ni", "Ni", "Ni"], "cartesian_positions_angstrom": [[0.098, 2.492, -13.265], [4.041, 2.516, -13.24], [0.026, 7.989, -13.17], [6.092, 4.042, -13.149], [2.086, 4.094, -13.126], [4.073, 8.022, -13.094], [6.05, 7.558, -12.795], [2.074, 7.582, -12.776], [7.058, 5.995, -12.559], [3.1, 6.071, -12.534], [4.058, 4.409, -12.479], [0.045, 4.357, -12.458], [6.034, 1.424, -12.172], [2.029, 1.473, -12.07], [1.026, 6.034, -11.909], [5.054, 6.067, -11.919], [3.066, 3.105, -11.522], [7.107, 3.009, -11.505], [0.01, 1.447, -11.396], [0.97, 7.977, -11.286], [4.073, 1.379, -11.252], [1.056, 3.374, -10.96], [5.062, 3.392, -10.962], [7.053, 7.461, -10.934], [2.9, 7.431, -10.902], [7.064, 4.939, -10.795], [3.088, 4.969, -10.777], [6.263, 1.726, -10.075], [5.273, 6.033, -9.838], [1.343, 6.238, -9.762], [1.848, 4.114, -8.574], [5.875, 3.973, -8.533], [2.154, 0.196, -8.48], [6.104, 7.965, -8.452], [3.865, 4.008, -7.102], [0.122, 7.975, -7.09], [7.929, 4.012, -7.087], [4.015, 7.985, -7.02], [4.004, 5.981, -5.659], [4.002, 2.013, -5.67], [-0.0, 5.995, -5.666], [0.003, 1.998, -5.687], [6.004, 2.001, -4.245], [6.004, 6.004, -4.245], [2.001, 2.001, -4.245], [2.001, 6.004, -4.245], [6.004, 4.002, -2.83], [6.004, 8.005, -2.83], [2.001, 4.002, -2.83], [2.001, 8.005, -2.83], [0.0, 0.0, -1.415], [0.0, 4.002, -1.415], [4.002, 0.0, -1.415], [4.002, 4.002, -1.415], [0.0, 2.001, 0.0], [0.0, 6.004, 0.0], [4.002, 2.001, 0.0], [4.002, 6.004, 0.0], [2.001, 6.004, 1.415], [2.001, 2.001, 1.415], [6.004, 6.004, 1.415], [6.004, 2.001, 1.415], [2.001, 8.005, 2.83], [2.001, 4.002, 2.83], [6.004, 8.005, 2.83], [6.004, 4.002, 2.83], [4.002, 4.002, 4.245], [4.002, 0.0, 4.245], [8.005, 4.002, 4.245], [8.005, 0.0, 4.245], [4.0, 6.028, 5.726], [3.996, 1.979, 5.625], [0.005, 6.024, 5.718], [-0.011, 1.984, 5.609], [1.974, 1.913, 6.998], [6.004, 1.896, 7.002], [6.012, 6.062, 7.167], [1.992, 6.097, 7.201], [6.02, 3.906, 8.364], [2.017, 3.924, 8.37], [2.018, 0.13, 8.579], [6.031, 0.08, 8.609], [8.007, 3.388, 9.83], [4.018, 3.407, 9.832], [7.968, 0.248, 10.201], [1.978, 3.638, 10.873], [6.019, 3.67, 10.875], [1.983, 0.981, 11.013], [5.875, 1.118, 11.011], [0.064, 5.209, 11.181], [4.035, 5.12, 11.228], [5.049, 7.093, 11.236], [3.96, 0.652, 11.402], [1.048, 7.061, 11.594], [2.016, 5.493, 11.634], [6.06, 5.501, 11.664], [7.979, 2.429, 11.836], [3.951, 2.554, 11.911], [7.108, 7.178, 12.084], [3.025, 7.098, 12.184], [0.973, 4.095, 12.593], [5.013, 4.145, 12.63], [5.976, 2.518, 12.597], [1.897, 2.481, 12.617], [6.934, 0.988, 12.835], [2.924, 1.011, 12.88], [6.963, 4.393, 13.232], [0.928, 0.52, 13.201], [4.958, 0.578, 13.236], [2.934, 4.456, 13.276], [5.051, 6.065, 13.368], [0.979, 6.032, 13.402], [6.96, 2.231, 14.456], [2.952, 2.257, 14.47], [0.976, 3.822, 14.642], [4.994, 3.842, 14.651], [6.967, 7.776, 14.605], [2.969, 7.807, 14.634], [0.996, 7.337, 14.943], [4.999, 7.344, 14.935], [2.045, 5.778, 15.111], [6.044, 5.783, 15.114], [6.99, 4.136, 15.254], [2.981, 4.142, 15.269], [0.947, 1.22, 15.677], [4.952, 1.224, 15.689], [8.01, 5.8, 15.794], [4.009, 5.808, 15.782], [1.99, 2.855, 16.203], [6.0, 2.853, 16.196], [6.93, 1.237, 16.357], [2.925, 1.242, 16.358], [7.956, 7.694, 16.51], [3.956, 7.693, 16.514], [1.984, 7.23, 16.833], [5.991, 7.23, 16.829], [7.976, 3.172, 16.848], [3.974, 3.178, 16.852], [1.994, 4.75, 16.964], [6.002, 4.748, 16.96], [7.996, 0.956, 18.12], [3.993, 0.951, 18.119], [2.018, 2.526, 18.236], [6.021, 2.522, 18.235], [8.006, 6.49, 18.254], [4.0, 6.482, 18.236], [2.024, 6.022, 18.557], [6.034, 6.023, 18.558], [3.058, 4.455, 18.71], [7.066, 4.468, 18.72], [8.001, 2.848, 18.884], [4.003, 2.838, 18.882], [1.983, 7.907, 19.304], [5.989, 7.917, 19.296], [1.034, 4.489, 19.392], [5.038, 4.483, 19.376], [3.017, 1.551, 19.821], [7.018, 1.565, 19.83], [7.958, 7.938, 19.995], [3.953, 7.939, 19.998], [0.982, 6.378, 20.162], [4.978, 6.381, 20.117], [3.008, 5.892, 20.413], [7.016, 5.923, 20.448], [1.009, 1.876, 20.451], [5.012, 1.88, 20.466], [3.026, 3.436, 20.596], [7.038, 3.46, 20.609]]}, "structure_relaxed_in_r2scan": {"lattice_angstrom": [[8.005, 0.0, 0.0], [0.0, 8.005, 0.0], [-3.012, -2.849, 34.986]], "species": ["Ni", "Ni", "Ni", "Ni", "Ni", "Ni", "B", "B", "B", "B", "B", "B", "Ni", "Ni", "Ni", "Ni", "B", "B", "B", "B", "Be", "Ni", "Ni", "Ni", "Ni", "Ni", "Ni", "Be", "Be", "Be", "Te", "Te", "Te", "Te", "Be", "Be", "Be", "Be", "Te", "Te", "Te", "Te", "Be", "Be", "Be", "Be", "Te", "Te", "Te", "Te", "Be", "Be", "Be", "Be", "Te", "Te", "Te", "Te", "Be", "Be", "Be", "Be", "Te", "Te", "Te", "Te", "Be", "Be", "Be", "Be", "Te", "Te", "Te", "Te", "Be", "Be", "Be", "Be", "Te", "Te", "Te", "Te", "Be", "Be", "Be", "Ni", "Ni", "Ni", "Ni", "Ni", "Ni", "Be", "B", "B", "B", "B", "Ni", "Ni", "Ni", "Ni", "B", "B", "B", "B", "B", "B", "Ni", "Ni", "Ni", "Ni", "Ni", "Ni", "Ni", "Ni", "Ni", "Ni", "Ni", "Ni", "B", "B", "B", "B", "B", "B", "Ni", "Ni", "Ni", "Ni", "B", "B", "B", "B", "B", "B", "Ni", "Ni", "Ni", "Ni", "Ni", "Ni", "Ni", "Ni", "Ni", "Ni", "Ni", "Ni", "B", "B", "B", "B", "B", "B", "Ni", "Ni", "Ni", "Ni", "B", "B", "B", "B", "B", "B", "Ni", "Ni", "Ni", "Ni", "Ni", "Ni"], "cartesian_positions_angstrom": [[0.098, 2.51, -13.288], [4.038, 2.516, -13.25], [-0.006, 8.01, -13.166], [6.086, 4.044, -13.151], [2.081, 4.091, -13.124], [4.046, 8.027, -13.083], [6.02, 7.573, -12.792], [2.046, 7.602, -12.769], [7.026, 5.989, -12.575], [3.069, 6.088, -12.533], [4.057, 4.406, -12.493], [0.053, 4.368, -12.475], [6.024, 1.45, -12.197], [2.021, 1.502, -12.083], [1.004, 6.047, -11.905], [5.031, 6.063, -11.921], [3.065, 3.122, -11.514], [7.111, 3.026, -11.52], [0.016, 1.472, -11.401], [0.958, 8.003, -11.283], [4.072, 1.378, -11.252], [1.052, 3.418, -10.954], [5.05, 3.428, -10.957], [7.023, 7.495, -10.929], [2.858, 7.439, -10.887], [7.044, 4.963, -10.82], [3.067, 4.992, -10.793], [6.308, 1.749, -10.093], [5.246, 5.977, -9.847], [1.308, 6.218, -9.769], [1.886, 4.085, -8.559], [5.907, 3.944, -8.518], [2.158, 0.21, -8.481], [6.088, 7.95, -8.47], [3.887, 3.992, -7.102], [0.117, 7.97, -7.102], [7.958, 4.009, -7.085], [4.009, 7.97, -7.019], [4.006, 5.973, -5.657], [4.008, 2.001, -5.658], [0.001, 5.995, -5.662], [0.007, 1.991, -5.684], [6.004, 2.001, -4.245], [6.004, 6.004, -4.245], [2.001, 2.001, -4.245], [2.001, 6.004, -4.245], [6.004, 4.002, -2.83], [6.004, 8.005, -2.83], [2.001, 4.002, -2.83], [2.001, 8.005, -2.83], [0.0, 0.0, -1.415], [0.0, 4.002, -1.415], [4.002, 0.0, -1.415], [4.002, 4.002, -1.415], [0.0, 2.001, 0.0], [0.0, 6.004, 0.0], [4.002, 2.001, 0.0], [4.002, 6.004, 0.0], [2.001, 6.004, 1.415], [2.001, 2.001, 1.415], [6.004, 6.004, 1.415], [6.004, 2.001, 1.415], [2.001, 8.005, 2.83], [2.001, 4.002, 2.83], [6.004, 8.005, 2.83], [6.004, 4.002, 2.83], [4.002, 4.002, 4.245], [4.002, 0.0, 4.245], [8.005, 4.002, 4.245], [8.005, 0.0, 4.245], [3.992, 6.034, 5.729], [4.001, 1.983, 5.615], [-0.005, 6.028, 5.718], [-0.01, 1.989, 5.601], [1.979, 1.92, 6.991], [6.007, 1.903, 7.0], [6.001, 6.062, 7.178], [1.98, 6.099, 7.204], [6.023, 3.904, 8.362], [2.021, 3.918, 8.364], [2.008, 0.138, 8.571], [6.018, 0.096, 8.611], [8.014, 3.357, 9.837], [4.016, 3.368, 9.844], [7.957, 0.275, 10.262], [1.983, 3.635, 10.872], [6.022, 3.657, 10.87], [1.993, 0.986, 11.0], [5.874, 1.105, 11.004], [0.053, 5.194, 11.177], [4.038, 5.114, 11.218], [5.049, 7.086, 11.276], [3.955, 0.656, 11.388], [1.043, 7.052, 11.594], [2.0, 5.489, 11.659], [6.058, 5.483, 11.689], [7.98, 2.435, 11.847], [3.96, 2.553, 11.917], [7.1, 7.169, 12.096], [3.019, 7.1, 12.179], [0.971, 4.094, 12.602], [5.003, 4.147, 12.633], [5.995, 2.526, 12.602], [1.918, 2.489, 12.613], [6.947, 0.991, 12.831], [2.926, 1.004, 12.873], [6.961, 4.379, 13.227], [0.942, 0.519, 13.183], [4.964, 0.57, 13.213], [2.931, 4.459, 13.269], [5.048, 6.055, 13.381], [0.961, 6.022, 13.415], [6.954, 2.231, 14.451], [2.95, 2.259, 14.459], [0.99, 3.829, 14.659], [5.008, 3.854, 14.666], [6.966, 7.764, 14.591], [2.976, 7.802, 14.631], [0.986, 7.331, 14.941], [4.985, 7.334, 14.94], [2.011, 5.749, 15.128], [6.011, 5.754, 15.139], [7.002, 4.126, 15.254], [2.989, 4.133, 15.264], [0.964, 1.216, 15.652], [4.974, 1.216, 15.669], [7.987, 5.797, 15.818], [3.984, 5.803, 15.812], [1.985, 2.851, 16.214], [5.997, 2.851, 16.209], [6.956, 1.25, 16.352], [2.953, 1.252, 16.34], [7.965, 7.698, 16.511], [3.963, 7.699, 16.52], [1.986, 7.213, 16.818], [5.992, 7.219, 16.816], [7.969, 3.154, 16.834], [3.965, 3.162, 16.831], [1.98, 4.736, 16.974], [5.996, 4.735, 16.976], [8.014, 0.975, 18.114], [4.008, 0.974, 18.109], [2.034, 2.551, 18.258], [6.036, 2.544, 18.257], [8.012, 6.519, 18.266], [4.01, 6.514, 18.26], [2.024, 6.025, 18.554], [6.036, 6.026, 18.562], [3.034, 4.449, 18.728], [7.039, 4.455, 18.75], [8.017, 2.852, 18.884], [4.016, 2.848, 18.875], [2.011, 7.912, 19.295], [6.014, 7.924, 19.292], [1.014, 4.504, 19.411], [5.023, 4.492, 19.399], [3.02, 1.569, 19.827], [7.021, 1.582, 19.838], [7.99, 7.966, 19.988], [3.99, 7.979, 19.986], [0.993, 6.384, 20.168], [4.989, 6.384, 20.128], [3.001, 5.893, 20.419], [7.018, 5.921, 20.453], [1.011, 1.859, 20.449], [5.011, 1.883, 20.462], [3.026, 3.444, 20.608], [7.055, 3.455, 20.636]]}}], "notes_on_the_results": {"notes": ["the search could add or remove atoms at the chemical potentials given, as if from a reservoir, and the interface energy includes what that gained; had the two crystals been their only source, with pure elements left over, the same cells would give 1.85 J/m², or less if those elements reacted in turn"]}, "run_times": ["structure search with the learned potential PET-MAD, 2 runs (168 to 281 atoms): 587 to 1,028 s each on 16 vCPUs (Intel Xeon).", "r²SCAN relaxation in our DFT code (168 atoms): 117 s on 16 vCPUs (AMD EPYC).", "r²SCAN single point in our DFT code (168 atoms): 1,779 s on 16 vCPUs (Intel Xeon)."]}